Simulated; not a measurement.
{"formula": "SrCa3Sn2", "space_group": "Pmc2_1", "property": "spin–orbit splittings at the band edges", "method": {"name": "r²SCAN with spin–orbit coupling", "program": "dft", "known_error": "In our tests on 11 semiconductors with no atom heavier than tellurium, r²SCAN's split-off energies were typically 5% under the measured ones (in Carrier and Wei, arXiv:cond-mat/0403409), while its gaps are usually too narrow, and its spin splittings have had only one test against measurement (Sakano et al., arXiv:1205.3005)."}, "notes": ["The bands, and so the gap, were made self-consistent with spin–orbit coupling, with no atom moved.", "Coordinates of k are in the reciprocal axes of the conventional cell."], "structure": {"cell": {"a": 5.112, "b": 9.569, "c": 8.234}, "sites": [["Sr", "2a", 0, 0.0662, 0], ["Ca", "2a", 0, 0.3252, 0.3697], ["Ca", "2b", 0.5, 0.1828, 0.6722], ["Ca", "2b", 0.5, 0.4293, 0.0441], ["Sn", "2a", 0, 0.3606, 0.7614], ["Sn", "2b", 0.5, 0.144, 0.2793]], "relaxed_in": "r²SCAN", "starting_structure": "a calculated one from the Alexandria database"}, "values": {"r²SCAN_gap_without_the_coupling_eV": 0.51, "r²SCAN_gap_with_the_coupling_eV": 0.48, "valence_top_at": "near k = (0.02, 0, 0)", "conduction_bottom_at": "Γ", "valence_spin_splitting_meV": 6, "valence_spin_splitting_coefficient_α_eV_Å": 0.13, "conduction_spin_splitting_meV": 0, "conduction_spin_splitting_coefficient_α_eV_Å": "under 0.05"}, "ground_state": {"method": "r²SCAN", "program": "dft", "energy_above_hull_meV_per_atom": 6, "magnetic_order": "none"}, "notes_on_the_results": {"notes": ["Without the coupling, neither edge is a threefold level that lies clear of the other bands, so no split-off energy is given.", "Spins at the valence edge: the band's two branches lie 6.0 meV apart. The edge lies 0.026 Å⁻¹ from Γ, where time reversal makes them meet, and 1.7 meV higher than the band there. Near Γ they part by 2αk, with a linear coefficient α of 0.13 eV Å along [1 0 0] and next to nothing across it. The spins keep mostly to one axis, along [0 1 0]. Their component along it makes up 97% of their squared length, with each direction of k weighted by its splitting squared. Rashba's pattern makes up 32% of the spins' squared length, with the same weights.", "Spins at the conduction edge: the band's two branches lie within 1 meV of each other. Near Γ they have no splitting that is linear in k, or one with a coefficient under 0.05 eV Å. The fit gives about 0.016, which is too small to be resolved here.", "The remaining notes are on the crystal's structure and ground state.", "At its size, the gap in r²SCAN is typically 20 to 40% too narrow, by our tests, and can be under half the real one."]}, "run_times": {"this_property": ["r²SCAN+SOC single point with band energies (12 atoms, 54 k-points, with a search for the band edges over many further k-points): 98 s on 16 vCPUs (AMD EPYC)."]}}